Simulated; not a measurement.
{"material": "amorphous AlYO₃ on Si", "family": "amorphous insulators on silicon, germanium and other cubic channels", "design": {"channel": "Si", "host": "Y", "guest": "Al", "share": 0.5, "nitrogen": 0}, "what": "one periodic stack of amorphous AlYO₃ and Si(001), with two interfaces", "formula": "Al24Y24O88Si88", "method": "A stack is periodic, with two abrupt interfaces on Si(001), and has no native oxide, interlayer, hydrogen or fixed charge. The insulator has just enough extra anions to take the electrons of the faces' cut bonds. The insulator was melted and quenched between the faces by the learned potential PET-MAD, with every mass set to 25 u, under restraints that keep the channel whole, its back bonds free of anions, the anions apart and the film unpolarised. Then r²SCAN relaxed it for up to about eight steps at one k-point, with the channel's inner planes held, and lined up the two sides by the potentials at their atoms. The insulator's edges are medians over 6 cells of the glass alone, which PET-MAD quenched and r²SCAN relaxed. They are from PBE0 with 1/ε∞ of exact exchange, in one snapshot of PET-MAD's zero-point and 300 K vibrations. The channel's edges are HSE06's at r²SCAN's lattice, with the valence edge raised as spin–orbit coupling raises r²SCAN's. The code is our DFT code, but for the channel's lattice and spin–orbit shift and the glass's ε∞, which are VASP's.", "check_against_measurements": {"summary": "This method failed its check, against internal photoemission from one group on 12 channels and photoemission from seven groups on silicon. Between channels, a change in the insulator's conduction edge over the channel's valence edge was 0.68 eV off (root mean square), where 0.5 was allowed and predicting no change gives 0.70. A change of insulator was 0.69 eV off for electrons, against 0.64, and 0.87 for holes, against 0.92. Without silica, both were about twice as far off as predicting no change. Against internal photoemission, the conduction edges of insulators other than silica lay 0.5 eV too low on silicon, on average, and 0.5 eV too high on germanium. Barriers for holes were 0.7 eV too high on average, and Al₂O₃'s and HfO₂'s on silicon 0.9 to 2.3 eV too high. Nine of the alloy channels weren't compared, SiGe among them. The channel's gap, which the barrier for electrons subtracts, is unchecked, as are the density, the permittivity and the bonds.", "properties": {}}, "caveats": ["The potential feels no long-range field, and it sets where the ions near the interface end up, and so the interface's dipole. Melting eight pairs again in r²SCAN moved their mean barriers by up to 0.7 eV, and the standard errors leave that out.", "A stack has a gap if r²SCAN gives it over 0.3 eV at its one k-point. The others are averaged in, and the mean is unsound if they are the majority.", "By our own rule, a cell is partly crystallised if its cations' strongest Bragg peak is over half a perfect crystal's. Glassy ones have 0.15 to 0.4 of it, and some lie between.", "The hybrid's gaps of these glasses can miss those of real films by about 2 eV either way. Silica's is 9.9 eV against a measured 8.9 (Afanas'ev and Stesmans, 2000)."], "against_photoemission": "This very pair wasn't compared. In the check's Al₂O₃ on Si, the insulator's conduction edge over the channel's valence edge is 1.37 eV below the median of 4 series of measurements (whose values span 0.6 eV), and the barrier for holes is 1.87 eV above the median of 6 series of measurements (whose values span 1.0 eV). In the check's Al₂Hf₂O₇ on Si, the insulator's conduction edge over the channel's valence edge is 0.76 eV below one group's measured value, and the barrier for holes is 1.77 eV above one group's measured value. In the check's AlLaO₃ on Si, the insulator's conduction edge over the channel's valence edge is within 0.1 eV of one group's measured value, and the barrier for holes is 0.36 eV above what follows from that group's gap of the insulator. In the check's Y₂O₃ on Si, the insulator's conduction edge over the channel's valence edge is 0.13 eV below the median of 2 series of measurements (whose values span 0.4 eV), and the barrier for holes is 0.14 eV below the median of 2 series of measurements (whose values span 0.8 eV). This design may miss by another amount.", "this_stack": {"electron_barrier_ev": 1.622, "hole_barrier_ev": 3.679, "r2scan_gap_at_one_k_point_ev": 1.169}, "mean_of_all_stacks": {"electron_barrier_ev": 1.687, "hole_barrier_ev": 3.614, "percent_with_a_gap": 100.0}, "partly_crystallised": false, "strongest_bragg_peak_of_the_cations": 0.365, "mean_atom_of_the_channel_faces": {"bonds_to_insulator_anions": 2.0, "bonds_to_insulator_cations": 0.0, "bonds_along_the_face": 0.0, "share_with_under_four_bonds": 0.0}, "largest_force_left_ev_angstrom": 0.086, "quench_ps": 13.8, "structure_from_learned_potential": {"lattice_angstrom": [[10.88, 0.0, 0.0], [0.0, 10.88, 0.0], [0.0, 0.0, 30.857]], "sites_fractional": [["Si", 0.0268, 0.0249, 0.4431], ["Si", 0.225, 0.2439, 0.4421], ["Si", 0.005, 0.5337, 0.4412], ["Si", 0.2324, 0.7255, 0.4435], ["Si", 0.5091, 0.0368, 0.4495], ["Si", 0.7389, 0.2227, 0.4371], ["Si", 0.5419, 0.515, 0.4437], ["Si", 0.7273, 0.7415, 0.4411], ["Si", 0.1129, 0.3814, 0.3987], ["Si", 0.3715, 0.1331, 0.3999], ["Si", 0.1315, 0.8758, 0.4], ["Si", 0.379, 0.6162, 0.4016], ["Si", 0.635, 0.3745, 0.3962], ["Si", 0.88, 0.1158, 0.3952], ["Si", 0.6075, 0.8808, 0.4017], ["Si", 0.8722, 0.6405, 0.3956], ["Si", 0.998, 0.2509, 0.3527], ["Si", 0.2535, 0.0015, 0.3544], ["Si", 0.0038, 0.7584, 0.3528], ["Si", 0.2507, 0.4971, 0.3547], ["Si", 0.4993, 0.253, 0.3538], ["Si", 0.7454, 0.9924, 0.3541], ["Si", 0.4951, 0.7488, 0.355], ["Si", 0.755, 0.5035, 0.3524], ["Si", 0.125, 0.125, 0.3085], ["Si", 0.375, 0.375, 0.3085], ["Si", 0.125, 0.625, 0.3085], ["Si", 0.375, 0.875, 0.3085], ["Si", 0.625, 0.125, 0.3085], ["Si", 0.875, 0.375, 0.3085], ["Si", 0.625, 0.625, 0.3085], ["Si", 0.875, 0.875, 0.3085], ["Si", 0.0, 0.0, 0.2644], ["Si", 0.25, 0.25, 0.2644], ["Si", 0.0, 0.5, 0.2644], ["Si", 0.25, 0.75, 0.2644], ["Si", 0.5, 0.0, 0.2644], ["Si", 0.75, 0.25, 0.2644], ["Si", 0.5, 0.5, 0.2644], ["Si", 0.75, 0.75, 0.2644], ["Si", 0.125, 0.375, 0.2204], ["Si", 0.375, 0.125, 0.2204], ["Si", 0.125, 0.875, 0.2204], ["Si", 0.375, 0.625, 0.2204], ["Si", 0.625, 0.375, 0.2204], ["Si", 0.875, 0.125, 0.2204], ["Si", 0.625, 0.875, 0.2204], ["Si", 0.875, 0.625, 0.2204], ["Si", 0.0, 0.25, 0.1763], ["Si", 0.25, 0.0, 0.1763], ["Si", 0.0, 0.75, 0.1763], ["Si", 0.25, 0.5, 0.1763], ["Si", 0.5, 0.25, 0.1763], ["Si", 0.75, 0.0, 0.1763], ["Si", 0.5, 0.75, 0.1763], ["Si", 0.75, 0.5, 0.1763], ["Si", 0.125, 0.125, 0.1322], ["Si", 0.375, 0.375, 0.1322], ["Si", 0.125, 0.625, 0.1322], ["Si", 0.375, 0.875, 0.1322], ["Si", 0.625, 0.125, 0.1322], ["Si", 0.875, 0.375, 0.1322], ["Si", 0.625, 0.625, 0.1322], ["Si", 0.875, 0.875, 0.1322], ["Si", 0.9999, 0.9996, 0.0862], ["Si", 0.25, 0.2493, 0.0857], ["Si", 0.0066, 0.4918, 0.0882], ["Si", 0.2468, 0.7527, 0.0898], ["Si", 0.5071, 0.994, 0.0881], ["Si", 0.7527, 0.2483, 0.0889], ["Si", 0.4992, 0.5013, 0.0876], ["Si", 0.7501, 0.7483, 0.0858], ["Si", 0.1278, 0.3732, 0.0381], ["Si", 0.3827, 0.1194, 0.0456], ["Si", 0.1246, 0.8695, 0.0428], ["Si", 0.3682, 0.6291, 0.0459], ["Si", 0.6285, 0.3735, 0.0457], ["Si", 0.8747, 0.1274, 0.042], ["Si", 0.6256, 0.8716, 0.0385], ["Si", 0.8808, 0.6158, 0.0461], ["Si", 0.9758, 0.2684, 0.9944], ["Si", 0.269, 0.9836, 0.0028], ["Si", 0.0174, 0.7199, 0.0005], ["Si", 0.2373, 0.5258, 0.9971], ["Si", 0.523, 0.2308, 0.0026], ["Si", 0.7332, 0.0226, 0.9969], ["Si", 0.4662, 0.7679, 0.9988], ["Si", 0.7676, 0.4819, 0.0014], ["O", 0.368, 0.1501, 0.8811], ["O", 0.7606, 0.0445, 0.5386], ["O", 0.8617, 0.3706, 0.9819], ["O", 0.3683, 0.8799, 0.9785], ["Y", 0.9316, 0.3565, 0.6031], ["Al", 0.6312, 0.8043, 0.8635], ["Al", 0.3951, 0.8178, 0.9154], ["Al", 0.6848, 0.8645, 0.6977], ["O", 0.0682, 0.6895, 0.8788], ["O", 0.9008, 0.8536, 0.5632], ["O", 0.9379, 0.5032, 0.4865], ["Y", 0.5125, 0.4911, 0.9315], ["Y", 0.0767, 0.561, 0.538], ["O", 0.741, 0.8096, 0.6492], ["O", 0.7679, 0.5524, 0.7781], ["O", 0.8915, 0.538, 0.5704], ["Y", 0.7137, 0.5151, 0.5328], ["Al", 0.5537, 0.7149, 0.7725], ["O", 0.4101, 0.8124, 0.5683], ["O", 0.1253, 0.6223, 0.9841], ["O", 0.9346, 0.7617, 0.9605], ["O", 0.5797, 0.949, 0.6049], ["O", 0.5646, 0.119, 0.8214], ["O", 0.1283, 0.1807, 0.6851], ["O", 0.4839, 0.6727, 0.6379], ["Y", 0.7406, 0.4374, 0.7173], ["O", 0.6585, 0.6462, 0.8756], ["O", 0.4831, 0.2931, 0.9569], ["O", 0.7486, 0.0152, 0.6922], ["O", 0.8788, 0.5949, 0.7053], ["Al", 0.8369, 0.9928, 0.8973], ["O", 0.2684, 0.304, 0.488], ["O", 0.5344, 0.2492, 0.6302], ["O", 0.6219, 0.124, 0.981], ["O", 0.6909, 0.7564, 0.7411], ["O", 0.9466, 0.7809, 0.7713], ["O", 0.1447, 0.5979, 0.7238], ["O", 0.9702, 0.9764, 0.4884], ["O", 0.7861, 0.856, 0.8717], ["Y", 0.1453, 0.198, 0.539], ["O", 0.6603, 0.6655, 0.5839], ["O", 0.3592, 0.0919, 0.6427], ["Al", 0.2904, 0.7381, 0.5408], ["O", 0.8825, 0.3013, 0.7373], ["O", 0.9879, 0.019, 0.8782], ["O", 0.5303, 0.9105, 0.6988], ["O", 0.4788, 0.7071, 0.9498], ["Y", 0.8423, 0.3081, 0.9038], ["O", 0.4562, 0.0196, 0.4976], ["O", 0.5544, 0.4477, 0.585], ["O", 0.1765, 0.3088, 0.8755], ["O", 0.4118, 0.439, 0.8668], ["O", 0.125, 0.135, 0.4617], ["Y", 0.1764, 0.0024, 0.6544], ["O", 0.4607, 0.1797, 0.7291], ["O", 0.3401, 0.2298, 0.5701], ["O", 0.6376, 0.3138, 0.7832], ["Al", 0.1681, 0.3372, 0.6799], ["O", 0.811, 0.2626, 0.4804], ["O", 0.2428, 0.5505, 0.8091], ["O", 0.3195, 0.4922, 0.9561], ["O", 0.3029, 0.3755, 0.651], ["O", 0.7773, 0.2037, 0.6336], ["Al", 0.1894, 0.7861, 0.8648], ["O", 0.6485, 0.6189, 0.4597], ["Y", 0.5551, 0.0991, 0.6759], ["O", 0.186, 0.0095, 0.574], ["Y", 0.9117, 0.1135, 0.7166], ["Al", 0.5988, 0.5504, 0.6288], ["Al", 0.0271, 0.5728, 0.6827], ["O", 0.5581, 0.5019, 0.6877], ["Al", 0.954, 0.301, 0.7892], ["O", 0.0667, 0.9843, 0.734], ["O", 0.7738, 0.802, 0.486], ["O", 0.3382, 0.9701, 0.7635], ["Al", 0.5464, 0.7848, 0.6009], ["Y", 0.0953, 0.4936, 0.8631], ["O", 0.0003, 0.2225, 0.9446], ["Y", 0.8654, 0.6992, 0.6131], ["Y", 0.3861, 0.4119, 0.5385], ["O", 0.6442, 0.3476, 0.893], ["O", 0.1225, 0.6241, 0.4596], ["O", 0.0355, 0.4393, 0.7968], ["Y", 0.6729, 0.4713, 0.8314], ["O", 0.5283, 0.4531, 0.4917], ["O", 0.7404, 0.4524, 0.6387], ["O", 0.1071, 0.3804, 0.5657], ["Al", 0.8152, 0.1958, 0.5314], ["Al", 0.3744, 0.249, 0.6256], ["O", 0.294, 0.7825, 0.486], ["O", 0.3424, 0.7025, 0.8708], ["Y", 0.8596, 0.6755, 0.9049], ["Al", 0.3281, 0.2967, 0.857], ["Al", 0.8407, 0.9192, 0.5151], ["O", 0.705, 0.5436, 0.9594], ["O", 0.7495, 0.1205, 0.8775], ["Al", 0.8362, 0.6796, 0.7526], ["O", 0.5537, 0.8291, 0.8133], ["Al", 0.7287, 0.1709, 0.8171], ["Al", 0.3915, 0.8735, 0.721], ["O", 0.2035, 0.0697, 0.9685], ["O", 0.2865, 0.5768, 0.5425], ["Y", 0.7944, 0.0033, 0.6126], ["O", 0.5147, 0.5808, 0.8023], ["O", 0.0374, 0.4185, 0.6642], ["O", 0.819, 0.075, 0.7833], ["O", 0.8388, 0.2959, 0.8302], ["Y", 0.2297, 0.1559, 0.7523], ["O", 0.4186, 0.7204, 0.7396], ["O", 0.9058, 0.4872, 0.8861], ["O", 0.0411, 0.6717, 0.6404], ["Y", 0.3802, 0.5767, 0.6864], ["Al", 0.6665, 0.3206, 0.6107], ["Y", 0.9775, 0.9704, 0.8073], ["O", 0.7448, 0.3221, 0.5594], ["Al", 0.3831, 0.575, 0.8353], ["Y", 0.1419, 0.802, 0.748], ["O", 0.0571, 0.1728, 0.7898], ["Al", 0.1619, 0.4847, 0.7656], ["O", 0.5215, 0.9029, 0.8924], ["O", 0.9546, 0.1874, 0.5603], ["Y", 0.4133, 0.0167, 0.5662], ["Y", 0.5593, 0.1607, 0.9051], ["Y", 0.4107, 0.9751, 0.8308], ["O", 0.1641, 0.8628, 0.8159], ["O", 0.3535, 0.2524, 0.8027], ["Al", 0.0605, 0.8977, 0.5756], ["O", 0.1346, 0.7633, 0.5575], ["O", 0.6276, 0.13, 0.452], ["O", 0.7951, 0.9869, 0.9516], ["O", 0.2165, 0.3642, 0.734], ["O", 0.2661, 0.907, 0.8943], ["O", 0.9978, 0.9571, 0.6272], ["Al", 0.5026, 0.2255, 0.7805], ["O", 0.2608, 0.8489, 0.6892], ["Y", 0.1548, 0.1146, 0.9054]]}, "structure_after_r2scan": {"lattice_angstrom": [[10.88, 0.0, 0.0], [0.0, 10.88, 0.0], [0.0, 0.0, 30.857]], "sites_fractional": [["Si", 0.0247, 0.0268, 0.4418], ["Si", 0.2228, 0.2456, 0.441], ["Si", 0.0116, 0.5344, 0.4399], ["Si", 0.2354, 0.7294, 0.443], ["Si", 0.5097, 0.0379, 0.4481], ["Si", 0.7391, 0.2246, 0.4363], ["Si", 0.5387, 0.5163, 0.4422], ["Si", 0.7268, 0.7402, 0.4397], ["Si", 0.1151, 0.3831, 0.3973], ["Si", 0.3716, 0.1352, 0.3999], ["Si", 0.1323, 0.8782, 0.3999], ["Si", 0.3793, 0.6197, 0.4008], ["Si", 0.6347, 0.3762, 0.3959], ["Si", 0.8793, 0.1182, 0.3943], ["Si", 0.6076, 0.8812, 0.4012], ["Si", 0.8741, 0.64, 0.3956], ["Si", 0.9991, 0.2515, 0.352], ["Si", 0.2542, 0.0032, 0.354], ["Si", 0.0047, 0.7589, 0.3527], ["Si", 0.2524, 0.4989, 0.3538], ["Si", 0.5001, 0.2535, 0.3534], ["Si", 0.7456, 0.9929, 0.3536], ["Si", 0.4966, 0.7497, 0.3542], ["Si", 0.7558, 0.5043, 0.3521], ["Si", 0.125, 0.125, 0.3085], ["Si", 0.375, 0.375, 0.3085], ["Si", 0.125, 0.625, 0.3085], ["Si", 0.375, 0.875, 0.3085], ["Si", 0.625, 0.125, 0.3085], ["Si", 0.875, 0.375, 0.3085], ["Si", 0.625, 0.625, 0.3085], ["Si", 0.875, 0.875, 0.3085], ["Si", 0.0, 0.0, 0.2644], ["Si", 0.25, 0.25, 0.2644], ["Si", 0.0, 0.5, 0.2644], ["Si", 0.25, 0.75, 0.2644], ["Si", 0.5, 0.0, 0.2644], ["Si", 0.75, 0.25, 0.2644], ["Si", 0.5, 0.5, 0.2644], ["Si", 0.75, 0.75, 0.2644], ["Si", 0.125, 0.375, 0.2204], ["Si", 0.375, 0.125, 0.2204], ["Si", 0.125, 0.875, 0.2204], ["Si", 0.375, 0.625, 0.2204], ["Si", 0.625, 0.375, 0.2204], ["Si", 0.875, 0.125, 0.2204], ["Si", 0.625, 0.875, 0.2204], ["Si", 0.875, 0.625, 0.2204], ["Si", 0.0, 0.25, 0.1763], ["Si", 0.25, 0.0, 0.1763], ["Si", 0.0, 0.75, 0.1763], ["Si", 0.25, 0.5, 0.1763], ["Si", 0.5, 0.25, 0.1763], ["Si", 0.75, 0.0, 0.1763], ["Si", 0.5, 0.75, 0.1763], ["Si", 0.75, 0.5, 0.1763], ["Si", 0.125, 0.125, 0.1322], ["Si", 0.375, 0.375, 0.1322], ["Si", 0.125, 0.625, 0.1322], ["Si", 0.375, 0.875, 0.1322], ["Si", 0.625, 0.125, 0.1322], ["Si", 0.875, 0.375, 0.1322], ["Si", 0.625, 0.625, 0.1322], ["Si", 0.875, 0.875, 0.1322], ["Si", 0.9995, 0.9995, 0.0863], ["Si", 0.2491, 0.2496, 0.0858], ["Si", 0.0055, 0.4922, 0.0878], ["Si", 0.246, 0.753, 0.0895], ["Si", 0.5059, 0.9946, 0.0881], ["Si", 0.7517, 0.2493, 0.0887], ["Si", 0.4986, 0.5015, 0.0878], ["Si", 0.7501, 0.7479, 0.0858], ["Si", 0.126, 0.3725, 0.0374], ["Si", 0.3807, 0.1195, 0.0455], ["Si", 0.1215, 0.8686, 0.0424], ["Si", 0.3669, 0.6272, 0.0459], ["Si", 0.626, 0.3745, 0.0451], ["Si", 0.8728, 0.1266, 0.042], ["Si", 0.6237, 0.8708, 0.0384], ["Si", 0.8795, 0.616, 0.0453], ["Si", 0.9719, 0.2676, 0.9945], ["Si", 0.2668, 0.9826, 0.0032], ["Si", 0.0163, 0.7187, 0.9993], ["Si", 0.2359, 0.5258, 0.997], ["Si", 0.5207, 0.2301, 0.0025], ["Si", 0.7303, 0.0225, 0.9975], ["Si", 0.4632, 0.7665, 0.9989], ["Si", 0.7663, 0.4814, 0.0008], ["O", 0.3594, 0.1451, 0.8807], ["O", 0.7545, 0.0449, 0.5369], ["O", 0.859, 0.3696, 0.9809], ["O", 0.3651, 0.8778, 0.9785], ["Y", 0.9219, 0.3612, 0.6019], ["Al", 0.6215, 0.7978, 0.8633], ["Al", 0.3876, 0.8127, 0.9157], ["Al", 0.6742, 0.8573, 0.6959], ["O", 0.0596, 0.6822, 0.8772], ["O", 0.8947, 0.8547, 0.5615], ["O", 0.9511, 0.497, 0.4854], ["Y", 0.5073, 0.4876, 0.9307], ["Y", 0.0723, 0.5633, 0.5389], ["O", 0.7132, 0.7968, 0.6457], ["O", 0.758, 0.5467, 0.777], ["O", 0.8794, 0.5394, 0.5671], ["Y", 0.6986, 0.5141, 0.5326], ["Al", 0.5465, 0.7087, 0.7721], ["O", 0.4084, 0.8153, 0.5694], ["O", 0.126, 0.6235, 0.9827], ["O", 0.9339, 0.7581, 0.9586], ["O", 0.577, 0.9564, 0.6043], ["O", 0.5555, 0.112, 0.8208], ["O", 0.1187, 0.1714, 0.6846], ["O", 0.4759, 0.6721, 0.637], ["Y", 0.7302, 0.4336, 0.7159], ["O", 0.6455, 0.6389, 0.8753], ["O", 0.4784, 0.2896, 0.9565], ["O", 0.7482, 0.0022, 0.6892], ["O", 0.8709, 0.5928, 0.7043], ["Al", 0.8284, 0.9857, 0.8976], ["O", 0.2611, 0.3059, 0.4875], ["O", 0.5217, 0.2478, 0.628], ["O", 0.62, 0.124, 0.9808], ["O", 0.6829, 0.7511, 0.7399], ["O", 0.9395, 0.7724, 0.772], ["O", 0.1363, 0.5916, 0.7215], ["O", 0.9672, 0.9812, 0.4877], ["O", 0.7762, 0.848, 0.8728], ["Y", 0.1357, 0.1989, 0.5386], ["O", 0.6506, 0.663, 0.5816], ["O", 0.3514, 0.0872, 0.6412], ["Al", 0.2897, 0.7393, 0.541], ["O", 0.8669, 0.294, 0.7364], ["O", 0.9781, 0.0144, 0.8778], ["O", 0.5224, 0.9098, 0.6975], ["O", 0.4754, 0.7046, 0.9498], ["Y", 0.8355, 0.3002, 0.9032], ["O", 0.4567, 0.022, 0.4965], ["O", 0.5454, 0.4463, 0.584], ["O", 0.166, 0.3039, 0.8731], ["O", 0.4034, 0.4317, 0.8655], ["O", 0.1221, 0.1372, 0.4599], ["Y", 0.1707, 0.9959, 0.6529], ["O", 0.4577, 0.1732, 0.7272], ["O", 0.329, 0.228, 0.5691], ["O", 0.6264, 0.3084, 0.7833], ["Al", 0.1565, 0.3291, 0.68], ["O", 0.8103, 0.2638, 0.48], ["O", 0.2343, 0.546, 0.8071], ["O", 0.3171, 0.4904, 0.9557], ["O", 0.2893, 0.3691, 0.6506], ["O", 0.757, 0.1997, 0.6346], ["Al", 0.1815, 0.78, 0.8653], ["O", 0.6469, 0.6184, 0.4586], ["Y", 0.5536, 0.0975, 0.673], ["O", 0.174, 0.0123, 0.5735], ["Y", 0.9044, 0.1051, 0.7175], ["Al", 0.5892, 0.5499, 0.6277], ["Al", 0.017, 0.5647, 0.681], ["O", 0.5481, 0.4981, 0.6857], ["Al", 0.9418, 0.297, 0.7878], ["O", 0.058, 0.9754, 0.7353], ["O", 0.7737, 0.8024, 0.4842], ["O", 0.3304, 0.9641, 0.7632], ["Al", 0.5477, 0.7884, 0.6031], ["Y", 0.083, 0.4893, 0.8611], ["O", 0.9958, 0.2199, 0.9446], ["Y", 0.8538, 0.6978, 0.6103], ["Y", 0.3773, 0.4104, 0.5374], ["O", 0.6379, 0.342, 0.8925], ["O", 0.1257, 0.6283, 0.4578], ["O", 0.0236, 0.4355, 0.7946], ["Y", 0.665, 0.4633, 0.8308], ["O", 0.5201, 0.4551, 0.4904], ["O", 0.7313, 0.4524, 0.637], ["O", 0.098, 0.3809, 0.566], ["Al", 0.8083, 0.1965, 0.5308], ["Al", 0.3623, 0.2447, 0.6249], ["O", 0.2958, 0.784, 0.4863], ["O", 0.3353, 0.6969, 0.8698], ["Y", 0.8446, 0.6646, 0.9071], ["Al", 0.3186, 0.29, 0.8559], ["Al", 0.8365, 0.9216, 0.5132], ["O", 0.7068, 0.5435, 0.9577], ["O", 0.7402, 0.1129, 0.8772], ["Al", 0.8279, 0.6738, 0.7521], ["O", 0.5464, 0.823, 0.8127], ["Al", 0.7193, 0.1617, 0.8171], ["Al", 0.385, 0.8705, 0.7204], ["O", 0.2026, 0.067, 0.9678], ["O", 0.2823, 0.5778, 0.5426], ["Y", 0.7896, 0.0061, 0.6108], ["O", 0.5059, 0.5743, 0.8012], ["O", 0.0241, 0.4085, 0.6648], ["O", 0.8082, 0.0649, 0.7831], ["O", 0.8288, 0.2879, 0.8292], ["Y", 0.2181, 0.1479, 0.7521], ["O", 0.4132, 0.7169, 0.7385], ["O", 0.8935, 0.4801, 0.8838], ["O", 0.0285, 0.6505, 0.635], ["Y", 0.3716, 0.5768, 0.6851], ["Al", 0.6548, 0.3194, 0.6099], ["Y", 0.9668, 0.9603, 0.8076], ["O", 0.7349, 0.3199, 0.5589], ["Al", 0.3743, 0.5686, 0.8345], ["Y", 0.1363, 0.7961, 0.749], ["O", 0.0428, 0.1678, 0.787], ["Al", 0.1522, 0.479, 0.764], ["O", 0.5126, 0.8973, 0.8916], ["O", 0.944, 0.1865, 0.5623], ["Y", 0.4109, 0.0177, 0.5647], ["Y", 0.5503, 0.1565, 0.9051], ["Y", 0.4021, 0.969, 0.8309], ["O", 0.157, 0.8605, 0.8167], ["O", 0.3439, 0.2409, 0.8018], ["Al", 0.0536, 0.8968, 0.5745], ["O", 0.1332, 0.7661, 0.557], ["O", 0.6286, 0.131, 0.4511], ["O", 0.7915, 0.9853, 0.9521], ["O", 0.2042, 0.3548, 0.734], ["O", 0.2576, 0.8996, 0.8952], ["O", 0.9902, 0.9454, 0.6273], ["Al", 0.4936, 0.2175, 0.7793], ["O", 0.2529, 0.8435, 0.6893], ["Y", 0.1451, 0.1102, 0.9059]]}, "definitions": "The barrier for holes is the channel's valence edge less the insulator's, and that for electrons is the insulator's conduction edge less the channel's. By our own rule, the glass's valence edge passes over one filled level for every 20 anions, which in oxides usually puts it 0.2 to 0.7 eV under the highest, and with nitrogen can put it further. Its conduction edge passes over up to as many empty levels that are spread over fewer than ten atoms.", "run_times": ["r²SCAN and HSE06 on the channel's crystal in our DFT code (8 atoms): 26 s on 16 vCPUs (Intel Xeon).", "melt, quench and vibrations of the glass with PET-MAD, 6 runs (110 atoms): 1,494 to 2,301 s each on 4 vCPUs (AMD EPYC).", "r²SCAN relaxation of the glass in our DFT code, 6 runs (110 atoms): 90 to 662 s each on 16 vCPUs (AMD EPYC, Intel Xeon).", "levels of the glass in our DFT code, once with HSE06 and twice with dielectric-dependent PBE0, 6 runs (110 atoms): 173 to 328 s each on 16 vCPUs (AMD EPYC, Intel Xeon).", "melt and quench of the insulator on the channel with PET-MAD, 10 runs (224 atoms): 811 to 1,149 s each on 16 vCPUs (AMD EPYC, Intel Xeon).", "r²SCAN relaxation of the stack in our DFT code, 10 runs (224 atoms): 106 to 423 s each on 16 vCPUs (AMD EPYC, Intel Xeon)."]}